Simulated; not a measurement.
{"formula": "GaMoO4F", "space_group": "P4/nmm", "property": "Seebeck coefficient against doping and temperature", "of": {"carriers": "holes"}, "method": {"name": "Boltzmann equation at a constant relaxation time, on HSE06's bands with spin–orbit coupling, as our own script fitted them to its levels and r²SCAN's", "program": "The DFT code and BoltzTraP2 26.3.1", "known_error": "In our only tests with gaps over 1 eV in r²SCAN, on three oxides and TiCoSb, whose gaps reach 2.2 eV, it fell short of all 14 measured coefficients, typically by a third."}, "notes": ["BoltzTraP2 interpolated the bands from 88 k-points that symmetry leaves distinct, and misses further points near the edges by about 2 meV.", "Each mass is that of one parabolic band with as many holes and the same conductivity or Seebeck coefficient.", "The values without an axis are for grains of all orientations side by side.", "While one sign of carrier conducts, the coefficient depends on how the relaxation time changes with energy, and not on its length. The second set of values has scattering in proportion to the density of states, which in doped crystals missed measurements by more, nearly always falling short, and sometimes had the wrong sign.", "Doping only moves the Fermi level in the static crystal's bands, which is crude at 10²¹ per cm³. Phonon drag and polarons are left out, and whether the crystal can be so doped or so heated isn't calculated.", "The remaining notes are on the crystal's structure and ground state.", "In a wide-gap oxide of Ti, V, Nb, Ta, Mo or W, the gap in r²SCAN is typically 0 to 15% below the measured edge of absorption, by our tests."], "values": {"net_doping_per_cm3": [1e+18, 1e+19, 1e+20, 1e+21], "seebeck_coefficient_microvolt_per_K": {"300 K": [598, 400, 210, 82], "600 K": [706, 508, 314, 150], "900 K": [771, 573, 376, 193]}, "seebeck_coefficient_with_scattering_by_density_of_states_microvolt_per_K": {"300 K": [544, 347, 162, 22], "600 K": [631, 433, 238, 64], "900 K": [688, 489, 293, 108]}, "seebeck_coefficient_by_axis_microvolt_per_K": {"a": {"300 K": [600, 402, 213, 87], "600 K": [713, 515, 321, 157], "900 K": [778, 580, 384, 199]}, "c": {"300 K": [593, 396, 205, 70], "600 K": [691, 493, 298, 130], "900 K": [752, 554, 358, 175]}}, "conductivity_over_relaxation_time_1e18_per_ohm_m_s": {"300 K": [0.012, 0.12, 1.2, 11], "600 K": [0.011, 0.11, 1.1, 9.8], "900 K": [0.0091, 0.091, 0.9, 8.1]}, "conductivity_over_relaxation_time_by_axis_1e18_per_ohm_m_s": {"a": {"300 K": [0.012, 0.12, 1.2, 12], "600 K": [0.011, 0.11, 1.1, 11], "900 K": [0.0098, 0.098, 0.97, 8.9]}, "c": {"300 K": [0.012, 0.12, 1.2, 9.9], "600 K": [0.01, 0.1, 1.0, 8.3], "900 K": [0.0077, 0.077, 0.76, 6.5]}}, "fermi_level_below_the_valence_band_top_eV": {"300 K": [-0.11, -0.05, 0.01, 0.15], "600 K": [-0.29, -0.17, -0.05, 0.11], "900 K": [-0.5, -0.32, -0.14, 0.06]}, "conductivity_mass_in_electron_masses": {"300 K": [2.3, 2.3, 2.3, 2.6], "600 K": [2.6, 2.6, 2.6, 2.9], "900 K": [3.1, 3.1, 3.1, 3.5]}, "seebeck_mass_in_electron_masses": {"300 K": [2.2, 2.2, 2.3, 2.9], "600 K": [2.6, 2.6, 2.6, 3.0], "900 K": [2.9, 2.9, 2.9, 3.0]}, "highest_power_factor_over_relaxation_time_1e10_W_per_m_K2_s": {"300 K": 7.4, "600 K": 22, "900 K": 30}, "doping_at_that_power_factor_per_cm3": {"300 K": 1e+21, "600 K": 1e+21, "900 K": 1e+21}, "seebeck_coefficient_at_that_power_factor_microvolt_per_K": {"300 K": 82, "600 K": 150, "900 K": 193}, "with_a_coefficient_of_at_least_100_microvolt_per_K": {"highest_power_factor_over_relaxation_time_1e10_W_per_m_K2_s": {"300 K": 6.4}, "doping_at_that_power_factor_per_cm3": {"300 K": 5e+20}, "seebeck_coefficient_at_that_power_factor_microvolt_per_K": {"300 K": 102}}, "gap_of_these_bands_eV": 4.47}, "structure": {"origin_choice": 2, "cell": {"a": 6.774, "c": 3.977}, "sites": [["Ga", "2c", 0.25, 0.25, 0.2578], ["Mo", "2a", 0.75, 0.25, 0], ["O", "8i", 0.25, 0.5345, 0.2478], ["F", "2c", 0.25, 0.25, 0.7467]], "relaxed_in": "r²SCAN", "starting_structure": "a calculated one from the Open Quantum Materials Database"}, "ground_state": {"method": "r²SCAN", "program": "dft", "energy_above_hull_meV_per_atom": 19, "magnetic_order": "none"}, "notes_on_the_results": {"notes": ["The bands are r²SCAN's, corrected by a fit to HSE06's own levels at 39 k-points. Near the edges the fit misses a point that is left out of it by about 1 meV, on average.", "The bands have a gap of 4.47 eV, against a gap of 3.42 eV in r²SCAN with spin–orbit coupling.", "Within 0.3 eV of their top, the valence bands have maxima at Γ (one valley) and at A (one valley, shared by 2 bands, 0.18 eV lower). Valleys with a barrier of under 15 meV between them count as one.", "The highest power factor is sought among the dopings of 10¹⁷ to 10²¹ per cm³ that give the coefficient the carriers' own sign, and leave the Fermi level within 0.5 eV of the gap. At 300, 600 and 900 K it is still rising at one of those limits. At 300 K its coefficient is under 100 μV/K in size, so the carriers' own conduction of heat would leave a poor thermoelectric."]}, "run_times": {"this_property": ["r²SCAN+SOC single point with band energies, 3 runs (14 atoms, 48 k-points): from 8 s (bands at 9 k-points) to 36 s (bands at 87 k-points) on 16 vCPUs (Intel Xeon), summing to 56 s.", "r²SCAN+SOC single point with band energies (14 atoms, 48 k-points, bands at 4 k-points): 15 s on 4 vCPUs (Intel Xeon).", "Gaussian-process model of a hybrid's correction to the bands, 3 runs: 1 s each on 4 vCPUs (Intel Xeon), summing to 3 s.", "HSE06+SOC single point with band energies, 3 runs (14 atoms, 45 k-points, light settings): from 43 s to 82 s (both of those: bands at 9 k-points) on 16 vCPUs, summing to 3.0 min.", "BoltzTraP2, band interpolation and Boltzmann transport (14 atoms, 14 bands, 88 irreducible k-points): 4 s on 4 vCPUs (Intel Xeon).", "BoltzTraP2, band interpolation and search for valleys (14 atoms, 14 bands, 88 irreducible k-points): 2 s on 4 vCPUs (Intel Xeon).", "Together these used 64 vCPU-minutes."]}}